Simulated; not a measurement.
{"property": "core-level binding energies and their shifts (XPS)", "surface": "β-Si₃N₄(0001) with 6.0 NH₂ and 6.0 NH per nm²", "species": "AlMe2(OiPr) (isopropoxodimethylaluminium), adsorbed whole. Its Al is bonded to 1 N of the surface. It accepts 2 hydrogen bonds.", "structure_from": "r²SCAN+rVV10 in our DFT code relaxed it, after a search with a learned potential. It's the lowest structure found in which the adsorbate stays whole, and its reactions, which may lead lower, weren't searched for. In that functional it lies at -1.84 eV from the clean slab and the free adsorbate.", "series": ["Core levels after adsorption of compounds of Al on β-Si₃N₄(0001) with 6.0 NH₂ and 6.0 NH per nm², changing the ligands", "Core levels after adsorption of AlMe2(OiPr) on NHx-ended nitrides, changing the nitride", "Core levels after adsorption of AlMe2(OiPr) on the metals, nitrides and oxides that meet in selective deposition, changing the surface", "Core levels after adsorption of AlMe2(OiPr) on β-Si₃N₄(0001), changing how the surface is ended"], "slab": "The slab was cut from the bulk crystal, with five atomic planes. Its lowest layers are held at the bulk's places, and their cut bonds are capped with H. Its top was annealed with the learned potential PET-MAD-S 1.6, and r²SCAN+rVV10 then chose among several forms. Here its cell has 45 Si, 69 N, 58 H, Al, 5 C and O in all, on 1.50 nm², which makes 0.67 of the added species per nm². The crystal's own narrow channels run straight through the slab, to its held back.", "definition": "A binding energy is the energy that takes one electron out of that atom's core shell, with the other electrons relaxed and the nuclei held, as in the main line of an X-ray photoelectron spectrum (XPS). It counts from the clean face's vacuum level, with the substrate's own lines held where they are on the clean face, as spectra are aligned in practice. A measured spectrum counts from the sample's Fermi level, and so lies several eV lower, so it's the distances between the lines here, the substrate's included, that compare with one. A shift is this line less the other, so that a positive one is a higher binding energy. Its initial-state part is the change in the depth of the shell's Kohn–Sham level without a hole, and its final-state part is the rest, which is negative where the hole is better screened. Satellites, multiplets and vibrations are left out.", "method": "Plane-wave PAW DFT in VASP 6.6.1, in r²SCAN, HSE06 and PBEsol, all on that one structure, with a cutoff of 450 eV, real-space projectors, Gaussian smearing of 0.05 eV, the Γ point, and the Coulomb kernel cut off across the vacuum. The PAW files are Si_GW, N_GW, H, Al_GW, C and O. Each energy is the difference of two self-consistent total energies, with and without the hole (ΔSCF). The hole is spherical and has no spin, and the rest of the core is frozen. The runs have no spin. The electron leaves the slab. Our own classical correction turns the thin slab, with a hole in every cell, into a thick solid with one hole. It treats the hole as a charge in a layered dielectric (after Komsa and Pasquarello, Phys. Rev. Lett. 110, 095505, 2013), whose permittivity is the slab's own answer to a field in r²SCAN. With a hole the bands' fillings are held, with few or no empty bands, so VASP's warnings of too few bands and of their order are expected. The energy is minimised until a step gains under 3 meV, or for at most 16 steps (twice, if those still gain over 30), in PBEsol from the ground state's orbitals, and then in each other functional from the last one's. That aims at the state which grows out of the ground state, though where the hole pulls an empty level down, electrons can drift into it. Charges are Bader's, from critic2, and count the hole's own. They're only a rough guide to a shift, since a hole makes its atom's basin swell, and the border between two atoms of one element moves easily. So a species' gain of Bader electrons overstates what the hole draws from the slab, most of all where its atom is bonded to the surface. A bond here is a distance within about 0.4 Å of the sum of two covalent radii.", "scale": "The calculation gives only differences, so each functional is made to match one measured line of each element, which no shift depends on: Al 2p3/2 at 72.7 eV from the Fermi level in aluminium (as given by Preobrajenski et al., 2021), with HSE06 made to match r²SCAN on AlCl3 gas instead; O 1s at 539.9 eV in H2O gas (as given by Ozaki et al., 2016); C 1s at 290.84 eV in CH4 gas (as given by Wang and Chong, 2025); N 1s at 405.52 eV in NH3 gas (as given by Jana and Herbert, 2023); Si 2p3/2 at 107.1 eV in SiH4 gas (our estimate from the 107.3 eV that Ozaki et al., 2016 give for Si 2p, which we take for the doublet's centre). ", "known_errors": "Our lab check was on OH, water and small molecules on oxides, half of them on TiO₂. r²SCAN missed 14 measured shifts between two lines of one element in one sample by 0.30 eV on average, or 11% of their mean size (HSE06 by 0.31 eV and PBEsol by 0.29 eV), and by 1.1 at most, and had the right sign in 14 of the 14 of 0.2 eV or more. It missed 4 distances between lines of unlike elements by 0.34 eV on average, or 0.16% (HSE06 by 0.26 eV and PBEsol by 0.53 eV), and by 0.5 at most. That met our own marks. It had no case like this one, with such a species on this sort of substrate, so these values' errors may be larger. The scale of Al is set in a metallic crystal, and carries over to other materials less well. On such scales r²SCAN's binding energies of gases were off from measurements by -0.1 to +0.1 eV for Sn, -1.2 to -0.3 eV for Ti, -1.1 to -0.3 eV for Cr, +0.3 to +0.4 eV for Fe and +0.2 to +0.9 eV for Co (at most 0.3%), and no other element was tested. A distance between such a line and another element's has that error too, and shifts between like compounds should be surer. On the molecules by which we chose the PAW files, r²SCAN's shifts differed on average from those of all-electron PySCF, whose whole core relaxes, by 0.15 eV for Al (6%; 6 molecules; 0.09 eV in the final-state part alone), 0.03 eV for O (2%; 8 molecules; 0.05 eV in the final-state part alone), 0.05 eV for C (1%; 10 molecules; 0.03 eV in the final-state part alone), 0.04 eV for N (1%; 8 molecules; 0.02 eV in the final-state part alone) and 0.18 eV for Si (7%; 6 molecules; 0.11 eV in the final-state part alone). In tests on a few insulators and semiconductors, a line moved by 0.03 eV on average and 0.16 at most with the holes twice as far apart, at the same coverage (21 holes, in PBEsol); by 0.03 eV on average and 0.10 at most with a thicker slab (9 holes, in PBEsol); by 0.01 eV on average and 0.08 at most with a finer k-mesh (15 holes, in PBEsol); by 0.03 eV on average and 0.13 at most with a cutoff of 600 eV and exact projectors (9 holes, in r²SCAN). Between our thin slabs of one compound, the distance of the substrate's own lines from each other varies by up to about 0.4 eV (0.7 in SrTiO₃). No shift of a surface species from a free molecule was checked against measurements, and such a one also has the error of the face's vacuum level. The lines are for this coverage, and include the field of the species in the other cells. In three PBEsol tests outside metals, a quarter of the coverage moved a line by 0.14 to 0.37 eV, or 14 to 27% of the species' change to the vacuum level. A line also depends on its structure: bonds 0.02 Å shorter moved one molecule's Hf 4f by 0.22 eV.", "substrate": {"about": "Its own lines are of a hole on one atom near the clean slab's middle, which is only 4 Å under its outermost atoms, moved by their initial-state shifts to the mean of that element's atoms there.", "binding_energy_eV": {"Si 2p3/2": {"r²SCAN": 104.67, "HSE06": 104.68, "PBEsol": 104.55}, "N 1s": {"r²SCAN": 400.42, "HSE06": 400.44, "PBEsol": 400.55}}, "standard_deviation_of_those_atoms'_levels_in_r²SCAN_eV": {"Si": 0.05, "N": 0.1}, "electronic_permittivity_in_the_slab's_middle_in_r²SCAN": 4.1, "change_of_the_vacuum_level_from_the_clean_face's_in_r²SCAN_eV": 0.78}, "lines": [{"line": "Al 2p3/2", "atom": "Al1", "which_is": "Al in AlMe2(OiPr), bonded to O and 2 C, and to N of the surface", "atoms_like_it_with_itself": 1, "bond_lengths_ang": {"O": [1.77], "C": [1.98, 1.98], "surface N": [1.99]}, "height_over_the_clean_face's_outermost_heavy_atom_ang": 1.9, "binding_energy_eV": {"r²SCAN": 76.62, "HSE06": 76.55, "PBEsol": 76.53}, "shifts": [{"from": "free AlMe2(OiPr)'s Al bonded to O and 2 C", "eV": {"r²SCAN": -2.81, "HSE06": -2.88, "PBEsol": -2.84}, "initial-state_part_in_r²SCAN_eV": -1.68, "final-state_part_in_r²SCAN_eV": -1.13}], "in_r²SCAN": {"bader_charge_without_and_with_the_hole_e": [2.36, 2.56], "species'_gain_of_bader_electrons_with_the_hole": 0.18, "correction_for_the_hole's_images_already_included_eV": 2.42}}, {"line": "O 1s", "atom": "O2", "which_is": "O in AlMe2(OiPr), bonded to C and Al", "atoms_like_it_with_itself": 1, "bond_lengths_ang": {"C": [1.42], "Al": [1.77]}, "hydrogen_bonds": ["accepted from N, 2.01 Å from the H", "accepted from N, 2.22 Å from the H"], "height_over_the_clean_face's_outermost_heavy_atom_ang": 1.6, "binding_energy_eV": {"r²SCAN": 534.63, "HSE06": 534.56, "PBEsol": 534.76}, "shifts": [{"from": "free AlMe2(OiPr)'s O bonded to C and Al", "eV": {"r²SCAN": -2.16, "HSE06": -2.18, "PBEsol": -2.16}, "initial-state_part_in_r²SCAN_eV": -1.14, "final-state_part_in_r²SCAN_eV": -1.02}], "in_r²SCAN": {"bader_charge_without_and_with_the_hole_e": [-1.38, -0.79], "species'_gain_of_bader_electrons_with_the_hole": 0.1, "correction_for_the_hole's_images_already_included_eV": 2.42}}, {"line": "C 1s", "atom": "C3", "which_is": "C in AlMe2(OiPr), bonded to 3 H and Al", "atoms_like_it_with_itself": 2, "bond_lengths_ang": {"H": [1.09, 1.1, 1.1], "Al": [1.98]}, "height_over_the_clean_face's_outermost_heavy_atom_ang": 2.7, "binding_energy_eV": {"r²SCAN": 287.21, "HSE06": 287.22, "PBEsol": 287.29}, "shifts": [{"from": "free AlMe2(OiPr)'s C bonded to 3 H and Al", "eV": {"r²SCAN": -2.37, "HSE06": -2.39, "PBEsol": -2.38}, "initial-state_part_in_r²SCAN_eV": -1.43, "final-state_part_in_r²SCAN_eV": -0.94}], "in_r²SCAN": {"bader_charge_without_and_with_the_hole_e": [-0.66, -1.34], "species'_gain_of_bader_electrons_with_the_hole": 0.07, "correction_for_the_hole's_images_already_included_eV": 2.51}}, {"line": "C 1s", "atom": "C4", "which_is": "C in AlMe2(OiPr), bonded to H, O and 2 C", "atoms_like_it_with_itself": 1, "bond_lengths_ang": {"H": [1.1], "O": [1.42], "C": [1.52, 1.52]}, "height_over_the_clean_face's_outermost_heavy_atom_ang": 2.6, "binding_energy_eV": {"r²SCAN": 290.12, "HSE06": 290.13, "PBEsol": 290.15}, "shifts": [{"from": "free AlMe2(OiPr)'s C bonded to H, O and 2 C", "eV": {"r²SCAN": -1.78, "HSE06": -1.8, "PBEsol": -1.79}, "initial-state_part_in_r²SCAN_eV": -0.85, "final-state_part_in_r²SCAN_eV": -0.93}], "in_r²SCAN": {"bader_charge_without_and_with_the_hole_e": [0.58, -0.54], "species'_gain_of_bader_electrons_with_the_hole": 0.08, "correction_for_the_hole's_images_already_included_eV": 2.51}}, {"line": "C 1s", "atom": "C5", "which_is": "C in AlMe2(OiPr), bonded to 3 H and C", "atoms_like_it_with_itself": 2, "bond_lengths_ang": {"H": [1.09, 1.09, 1.09], "C": [1.52]}, "height_over_the_clean_face's_outermost_heavy_atom_ang": 2.2, "binding_energy_eV": {"r²SCAN": 288.47, "HSE06": 288.46, "PBEsol": 288.47}, "shifts": [{"from": "free AlMe2(OiPr)'s C bonded to 3 H and C", "eV": {"r²SCAN": -1.83, "HSE06": -1.84, "PBEsol": -1.86}, "initial-state_part_in_r²SCAN_eV": -0.78, "final-state_part_in_r²SCAN_eV": -1.05}], "in_r²SCAN": {"bader_charge_without_and_with_the_hole_e": [0.02, -1.11], "species'_gain_of_bader_electrons_with_the_hole": 0.07, "correction_for_the_hole's_images_already_included_eV": 2.45}}, {"line": "N 1s", "atom": "N6", "which_is": "surface N bonded to 2 H and Si, and to Al of the species", "atoms_like_it_with_itself": 1, "bond_lengths_ang": {"H": [1.02, 1.03], "Si": [1.79], "species Al": [1.99]}, "hydrogen_bonds": ["donated to N, 1.97 Å from the H"], "height_over_the_clean_face's_outermost_heavy_atom_ang": 0.0, "binding_energy_eV": {"r²SCAN": 402.88, "HSE06": 402.93, "PBEsol": 402.83}, "shifts": [{"from": "the substrate's own line", "eV": {"r²SCAN": 2.46, "HSE06": 2.49, "PBEsol": 2.28}, "initial-state_part_in_r²SCAN_eV": 1.68, "final-state_part_in_r²SCAN_eV": 0.78}], "in_r²SCAN": {"bader_charge_without_and_with_the_hole_e": [-1.73, -1.51], "correction_for_the_hole's_images_already_included_eV": 2.16}}], "agreement_of_the_functionals": {"shifts_whose_sign_they_agree_on": 6, "shifts_whose_sign_they_disagree_on": 0, "their_mean_span": "0.06 eV, or 3% of the shifts' mean size"}, "clean_face's_top_atoms'_binding_energies_in_r²SCAN_eV": ["N bonded to 2 H and Si, 0.0 Å deep: 402.16", "N bonded to H and 2 Si, 1.5 Å deep: 400.95", "N bonded to 3 Si, 1.2 Å deep: 400.59", "N bonded to 3 Si, 2.9 Å deep: 400.64"], "structure": {"about": "In Å, with z along the outward normal. The atoms with lines are numbered, and the rest of the species and the slab's nearest atoms follow.", "cell_ang": [[13.158, 0.0, 0.0], [-6.579, 11.395, 0.0], [0.0, 0.0, 24.0]], "atoms": ["Al1 0.00 0.00 0.00", "O2 -0.03 -1.75 -0.26", "C3 1.70 0.61 0.80", "C4 0.31 -2.68 0.75", "C5 -0.04 -4.09 0.29", "N6 0.10 0.70 -1.86", "C -1.69 0.73 0.73", "H -1.63 0.89 1.81", "H -2.52 0.03 0.57", "H -1.99 1.69 0.29", "H 1.88 1.68 0.60", "H 2.56 0.06 0.41", "H 1.73 0.50 1.89", "C -0.38 -2.36 2.07", "H 0.36 -4.84 0.98", "H 0.37 -4.28 -0.70", "H -1.13 -4.21 0.25", "H 1.40 -2.63 0.92", "H -0.09 -1.37 2.44", "H -1.47 -2.36 1.92", "H -0.13 -3.09 2.84", "H -0.38 1.59 -1.82", "H 1.07 0.96 -2.07", "Si -0.49 -0.15 -3.32", "H -1.71 -2.37 -1.17", "H -3.74 0.69 -1.00", "H 1.72 -2.21 -1.55", "H -0.01 -2.27 -2.56", "H 1.73 -4.86 -2.68", "H -2.56 -3.72 -1.70", "H 2.87 -3.29 -1.04", "H 3.99 0.07 -1.74", "H 0.93 -6.59 -1.72", "H 4.21 1.54 -1.01", "N 2.40 -2.90 -1.85", "N -2.17 -0.35 -3.13", "N 0.24 -1.68 -3.35", "N 2.06 2.08 -3.35", "H 1.77 2.82 -2.72", "H -1.43 -5.27 -2.67", "N -2.44 -2.72 -1.78", "N -0.04 -6.83 -1.87", "N 0.04 0.66 -4.75", "H -0.49 -7.11 -1.01", "N 4.31 1.02 -1.87"]}, "run_times": ["the ground state of a slab in VASP, in PBEsol and then r²SCAN and then HSE06, with its answer to a field (179 atoms): 1,513 s on 16 vCPUs (Intel Xeon).", "a core hole of a slab in VASP, in PBEsol and then r²SCAN and then HSE06, 6 runs (179 atoms): 917 to 1,543 s each on 16 vCPUs (AMD EPYC, Intel Xeon)."]}